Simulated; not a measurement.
{"formula": "CoSb3", "space_group": "Im-3", "property": "Bader charges", "method": {"name": "r²SCAN, with Bader's analysis of the density", "program": "our DFT code", "known_error": "In our tests on over 100 crystals, our DFT code's and VASP's mean charges of an element differed by 0.01 e in the median, and by about 0.3 e at most, in perchlorates, where our DFT code's match a calculation with all the electrons."}, "notes": ["A Bader charge is not an oxidation state: in a salt it's usually smaller, and in an alloy it also counts how the atoms share the space.", "Our own script averages the atoms' charges, and gives any maximum of the density on a bond between two like atoms of a non-metal or metalloid to those atoms.", "The values leave out spin–orbit coupling."], "caution": "The crystal's structure or ground state is in some doubt; see the notes after the results.", "values": {"mean_charges_e": {"Co": -0.24, "Sb": 0.08}, "mean_basin_volumes_Å3": {"Co": 13.7, "Sb": 26.3}}, "structure": {"cell": {"a": 9.056}, "sites": [["Co", "8c", 0.25, 0.25, 0.25], ["Sb", "24g", 0, 0.1586, 0.334]], "relaxed_in": "r²SCAN", "starting_structure": "a measured one from the Crystallography Open Database"}, "ground_state": {"method": "r²SCAN", "program": "our DFT code", "energy_above_hull_meV_per_atom": 0, "magnetic_order": "none"}, "notes_on_the_results": {"notes": ["The remaining notes are on the crystal's structure and ground state.", "In r²SCAN, a gap as narrow as this crystal's is often half the real one, or less."]}, "run_times": {"this_property": ["Our DFT code, r²SCAN single point with Bader charges (16 atoms, 5×5×5 k-mesh): 41 s on 4 vCPUs (Intel Xeon)."]}}